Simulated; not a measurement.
{"formula": "Y3CrC3", "space_group": "Cmcm", "property": "a calculation that gave no result", "of": {"calculation": "magnetocrystalline anisotropy", "settings": {"functional": "r2SCAN", "self-consistent": false}}, "method": {"name": "magnetocrystalline anisotropy, for the crystal as relaxed in r²SCAN", "program": "dft"}, "caution": "The crystal's structure or ground state is in some doubt; see the notes after the results.", "structure": {"cell": {"a": 8.557, "b": 10.415, "c": 5.104}, "sites": [["Y", "4c", 0, 0.1099, 0.25], ["Y", "8g", 0.2104, 0.3816, 0.25], ["Cr", "4c", 0, 0.6973, 0.25], ["C", "4c", 0, 0.8737, 0.25], ["C", "8g", 0.195, 0.6252, 0.25]], "relaxed_in": "r²SCAN", "starting_structure": "a calculated one, made by putting other elements into a structure from the Materials Project or the Crystallography Open Database and relaxing it with the learned potential PET-OMat"}, "ground_state": {"method": "r²SCAN", "program": "dft", "energy_above_hull_meV_per_atom": 0, "magnetic_order": "ferromagnetic"}, "notes_on_the_results": {"notes": ["The anisotropy is not settled, since the spins' response to spin–orbit coupling could not be solved.", "The remaining notes are on the crystal's structure and ground state.", "DFT often gives a metal weak moments that the real one lacks, so this one's may not be real."]}, "run_times": {"this_calculation": ["r²SCAN single point with force-theorem magnetic anisotropy, stopped by an error (14 atoms, 216 k-points, spin-polarised): 55 s on 16 vCPUs (AMD EPYC)."]}}